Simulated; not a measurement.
{"formula": "Ba3MgSb2O9", "space_group": "P6_3/mmc", "property": "point defect", "of": {"defect": "K on Ba's site", "site": ["Ba", "4f", "1/3", "2/3", 0.0891]}, "method": {"name": "r²SCAN supercell at one k-point, searched from several starting structures in PBEsol, corrected for its size, and set against HSE06's band edges", "program": "VASP 6.6.1, with our DFT code for the band edges and the permittivity, and pydefect 0.10.1 for the correction", "known_error": "Twenty-four acceptors' levels were 0.26 eV from measured ones on average, and mostly too deep, and localised holes were up to 0.8 eV too deep; formation energies were 0.5 eV off for Schottky and Frenkel pairs, nearly all in halides, and a like calculation of neutral oxygen vacancies was 0.8 eV off."}, "notes": ["The remaining notes are on the crystal's structure and ground state.", "The gap in r²SCAN is typically 20 to 30% too narrow, by our tests."], "caution": "Some of these results are doubtful; see the notes after them.", "values": {"host_band_gap_eV": 4.82, "stable_charges": [0, -1], "further_charges_may_be_stable": true, "transition_levels": [{"charges": "0/-1", "above_valence_band_eV": 0.78, "below_conduction_band_eV": 4.04, "kind": "hole localised at the defect"}], "formation_energy_with_fermi_level_at_valence_band_top_eV": {"+1": 2.22, "0": 1.49, "-1": 2.27}, "formation_energy_with_fermi_level_in_mid_gap_eV": -0.14, "growth_for_these_energies": {"favours_the_defect": "most", "chemical_potentials_from_elements_at_0_K_eV": {"K": -1.95, "Ba": -5.29}, "in_equilibrium_with": ["O₂ gas at 1000 K and 1 bar", "solid MgO from the Materials Project", "solid KSbO₃ from the Materials Project", "solid K₃SbO₄ (structure by analogy)"]}, "unpaired_electrons": {"0": 1, "-1": 0}, "capture_of_a_carrier": {"charge_before": 0, "captures": "electron", "zero_phonon_line_eV": 4.04, "relaxation_energy_eV": 1.12, "mean_phonon_energy_meV": 51, "huang_rhys_factor": 22.1, "classical_barrier_to_nonradiative_capture_eV": 1.89, "emission_peak_if_radiative_eV": 2.92, "emission_width_at_300_K_eV": 0.65}}, "structure": {"cell": {"a": 5.859, "c": 14.459}, "sites": [["Ba", "2b", 0, 0, 0.25], ["Ba", "4f", "1/3", "2/3", 0.0891], ["Mg", "2a", 0, 0, 0], ["Sb", "4f", "1/3", "2/3", 0.6512], ["O", "6h", 0.5185, 0.037, 0.25], ["O", "12k", 0.1692, 0.3384, 0.5837]], "relaxed_in": "r²SCAN", "starting_structure": "a measured one from the Crystallography Open Database"}, "ground_state": {"method": "r²SCAN", "program": "our DFT code", "energy_above_hull_meV_per_atom": 0, "magnetic_order": "none"}, "notes_on_the_results": {"notes": ["Charges from +1 to −1 were calculated, in a supercell of 90 atoms whose images lie 10.1 Å apart. There, at one mean-value k-point, away from Γ, VASP relaxed ten defect structures with PBEsol, and then, with r²SCAN, the best at each charge that the defect held. A relaxation stops, often at its first step in the second functional, once it is predicted to gain under 4 meV more in the first or 8 meV in the second, and that gain is counted. One that runs out of steps may have up to 50 meV left. The size correction (after Kumagai and Oba) uses a static permittivity of 16 to 20 by axis. Of two sites it is on the one that is lowest at a charge of −1, by 0.09 eV in PBEsol. Its other charges were started only there, and on another site its levels may differ.", "Aligned by the mean electrostatic potential, HSE06's valence-band top lies 0.83 eV below r²SCAN's, and its conduction-band bottom 0.29 eV above r²SCAN's, whose gap is 3.70 eV with the supercell's settings. These values leave out spin–orbit coupling, which hardly changes the ground state's gap. Unless it is said below, a deep level stays put while those edges move, so its depth changes by that edge's shift.", "At the level (0/−1) the hole is localised on a single O (one with 3 Ba, 1 K, 1 Mg and 1 Sb neighbours). Its energy is taken from the orbital that it empties, in the distorted cell with that orbital filled, since r²SCAN would spread it out, and moves with the valence-band top from r²SCAN to HSE06. It isn't known whether the defect can turn positive, since no starting structure put a second hole into the first one's distortion.", "At a charge of −1, it has 12 O at 2.99 to 3.10 Å, 4 Sb at 3.48 Å and 3 Mg at 3.61 Å, where Ba had 12 O at 2.93 to 3.00 Å, 4 Sb at 3.47 to 3.50 Å and 3 Mg at 3.62 Å. At a charge of 0 the defect has the localised hole. 66% of its orbital is on one O, with 19% on another O nearby. The first O's bond to Sb, of 1.93 Å, lengthens by 0.07 Å, its bond to Mg, of 2.08 Å, lengthens by 0.09 Å, its 3 bonds to Ba, of 2.87 to 2.97 Å, lengthen by between 0.02 and 0.16 Å, and its bond to K, of 2.99 Å, lengthens by 0.02 Å. Farther out, one O at 2.86 Å moves most, by 0.22 Å inwards.", "At a charge of +1 it or the atoms near it can rearrange, but the best such structure that was found misses being stable by 0.73 eV where it comes nearest: it has 12 O at 2.67 to 3.23 Å and 3 Sb at 3.40 to 3.54 Å, where Ba had 12 O at 2.93 to 3.00 Å and 4 Sb at 3.47 to 3.50 Å (of which 1 Sb is now 3.89 Å away), and 2 O atoms have moved 0.7 to 0.8 Å off their sites.", "At a charge of 0 the defect can capture an electron from the conduction-band bottom, which frees 4.04 eV. The atoms then move, by 3.0 amu^½ Å in mass-weighted distance, and give 1.12 eV to phonons, so the emission peaks at 2.92 eV. Of that relaxation, 0.36 eV is the correction for the cell's size, mostly for the ions' polarisation beyond it. The motion and its forces are only those within the cell. By the forces that set off that motion, the phonons' mean energy is 51 meV, and so the Huang–Rhys factor is 22. That makes the band 0.56 eV wide at half its height in the cold, and 0.65 eV at 300 K. The two states' parabolas cross 1.9 eV up, which is the classical barrier to capture without light. Any error in HSE06's gap passes into these energies. Stiff modes rule the phonons' mean energy, so the Huang–Rhys factor is a lower bound. The electron is taken from its band's edge, though by this method it first traps itself in this crystal, by 0.42 eV, which would lower the zero-phonon line by as much. In our tests in GaN, this method's emission peaks were 0.15 to 0.9 eV too low.", "By this method a hole also traps itself in the perfect crystal, by 0.45 eV, so no more than the rest of its depth binds it to the defect.", "O₂ is taken as no richer than at 1000 K and 1 bar, and all else is at 0 K. With the Fermi level less than 2.55 eV below the conduction-band bottom its energy is below zero, so it would form until it had pushed the Fermi level back.", "Only the nearest neighbours are listed, so longer bonds may be left out. HSE06 often makes so wide a gap too narrow, by a few tenths of an eV or, in the widest, by over 2 eV, so levels may lie further from one edge or both than is given, and one just inside the true gap may be missed. The edges' error also passes into the formation energies of charged states, and of those with a shallow or localised carrier."]}, "run_times": {"this_property": ["Our DFT code, HSE06 single point with band energies (30 atoms, 32 k-points, bands at 1 k-point): 1.9 min on 16 vCPUs (AMD EPYC).", "Our DFT code, r²SCAN single point with band energies (30 atoms, 50 k-points, bands at 4 k-points): 24 s on 4 vCPUs (AMD EPYC).", "Our DFT code, r²SCAN DFPT Γ-point phonons, permittivity and Born charges with their ground state (30 atoms, 32 k-points, further k-points of its own for the field's response): 2.5 min on 16 vCPUs (Intel Xeon).", "pydefect, finite-size charge corrections, 16 runs: 2 to 7 s each on 4 vCPUs, summing to 54 s.", "Its runs, timed or not, include those on the perfect crystal, and any on an element, but not those behind its hull of competing phases."]}}